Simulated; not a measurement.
{"formula": "C6H9N3S3", "space_group": "P6_3/m", "property": "relaxed structure and formation energy", "method": {"name": "r²SCAN+rVV10", "program": "dft", "known_error": "On molecular and organic crystals with hydrogen in our tests, none with a Hubbard U, it put 14 formation energies 0.1 eV per atom below their measured enthalpies, and made volumes 5% too small, on average. Its competing phases and elements may have used any of our builds. Put on one zero, their energies agreed within 0.13 meV per atom in nine of ten, but about one magnetic run in fifty ended in another state."}, "notes": ["The hull is built from a list of measured and predicted phases of these elements, in the same method. Most of those were relaxed by a learned potential and then loosely by DFT, which in a few left the potential's cell as it was.", "The formation energy leaves out zero-point energy, which matters with so much hydrogen.", "The cohesive energy is relative to free atoms, and not to free molecules.", "An organic compound can lie far above the hull and still keep, since its bonds change only over high barriers.", "The groups are judged by their atoms' distances, and leave out bonds to metals.", "A label such as C1 counts that element's sites, in the structure's order.", "The formation energy is relative to graphite, H₂ molecules, N₂ molecules and orthorhombic S₈.", "In a crystal of molecules, the gap in r²SCAN+rVV10 was typically 35 to 45% narrower than by G₀W₀ in our tests."], "structure": {"cell": {"a": 8.728, "c": 6.669}, "sites": [["C", "6h", 0.0462, 0.1659, 0.25], ["C", "6h", 0.4786, 0.0817, 0.25], ["H", "6h", 0.464, 0.4188, 0.25], ["H", "12i", 0.1577, 0.6682, 0.6159], ["N", "6h", 0.1767, 0.1263, 0.25], ["S", "6h", 0.1217, 0.392, 0.25]], "relaxed_in": "r²SCAN+rVV10", "before_relaxation": {"source": "a measured one from the Crystallography Open Database", "space_group": "P6_3/m", "cell": {"a": 8.898, "c": 6.947}, "sites": [["C", "6h", 0.0458, 0.1621, 0.25], ["C", "6h", 0.4698, 0.0766, 0.25], ["H", "6h", 0.491, 0.447, 0.25], ["H", "12i", 0.148, 0.669, 0.64], ["N", "6h", 0.1746, 0.1246, 0.25], ["S", "6h", 0.1217, 0.3859, 0.25]]}}, "values": {"formation_energy_eV_per_atom": -0.053, "energy_above_hull_meV_per_atom": 180, "cohesive_energy_eV_per_atom": 4.38, "band_gap_eV": 3.2, "gap_is_direct": true, "least_direct_gap_eV": 3.2, "density_g_per_cm3": 1.66, "volume_Å3_per_atom": 10.48, "magnetic_order": "none", "covalent_groups_of_non_metals_per_formula_unit": {"C6H9N3S3": 1}, "dimensions_of_bonding": 0, "is_polar": false, "nearest_neighbours_Å": {"C–H": 1.09, "C–N": 1.33, "C–S": 1.74}, "neighbours": {"C1": "2 N at 1.33 and 1.34 Å (126° apart) and 1 S at 1.74 Å", "C2": "3 H at 1.09 Å and 1 S at 1.80 Å", "H1": "1 C at 1.09 Å", "H2": "1 C at 1.09 Å", "N": "2 C at 1.33 and 1.34 Å (114° apart)", "S": "2 C at 1.74 and 1.80 Å (102° apart)"}, "lowest_mixture_of_other_formulas": [{"formula": "(NH4)2S5", "space_group": "P2_1/c", "share_of_atoms": 0.357, "formation_energy_eV_per_atom": -0.3, "structure_is_from": "the Materials Project"}, {"formula": "(NH4)2S", "space_group": "Fm-3m", "share_of_atoms": 0.262, "formation_energy_eV_per_atom": -0.377, "structure_is_from": "OQMD"}, {"formula": "C", "share_of_atoms": 0.262}, {"formula": "C3H6N6", "space_group": "P2_1/c", "share_of_atoms": 0.119, "formation_energy_eV_per_atom": -0.23}], "energy_above_that_mixture_meV_per_atom": 180}, "measured": ["Measured at an unlisted temperature: a = 8.898 Å and c = 6.947 Å (Greenberg et al., Acta Crystallographica C, 2000; COD 2010820). The relaxed volume is 7.6% smaller. In the measured cell, the relaxed fractional coordinates put every atom but H within 0.07 Å of its measured place, and every H within 0.25 Å. A measured place of H is often rough, above all where it was found with X-rays, which hardly see H and put it too near the atom that it is bonded to.", "Measured: volume 11.34 Å³/atom (293 K, diffraction)."], "notes_on_the_results": {"notes": ["DFT reaches this structure both by itself and after a learned potential has taken the relaxation's first steps. No distortion of lower symmetry was looked for, except any that an order of spins or orbitals brings, so the crystal may be unstable against one.", "Its volume ends 8% smaller than in the measured structure from which it began. The calculation leaves out thermal and zero-point expansion.", "The strongest bonds, judged by their lengths, form separate C₆H₉N₃S₃ groups, and the shortest contact between those is H–N at 2.53 Å. Between atoms other than H it is C–N at 3.34 Å.", "Another structure of this formula, in space group Pnma, made of separate C₆H₉N₃S₃ molecules whose atoms are bonded differently, lies 14 meV per atom above the crystal.", "The relaxed crystal is itself among the listed phases, and the Materials Project or the COD lists a sample in its space group.", "No moments survive from a start with parallel spins.", "The band gap is direct, at M."]}, "run_times": {"relaxation_and_ground_state": ["The learned potential PET-MAD, first guess at the structure, which DFT may not use (42 atoms): 29 s on 4 vCPUs (AMD EPYC).", "r²SCAN+rVV10 single point, 2 runs (42 atoms, 36 k-points, spin-polarised): 10 s each on 16 vCPUs (AMD EPYC).", "r²SCAN+rVV10 relaxation, 5 runs (42 atoms): from 7 s (36 k-points, 2 steps) to 19 s (36 k-points, 12 steps) on 16 vCPUs (AMD EPYC), summing to 65 s.", "r²SCAN+rVV10 single point with band energies, 2 runs (42 atoms, 36 k-points): 9 s (bands at 23 k-points) and 12 s (bands at 48 k-points) on 16 vCPUs (AMD EPYC).", "Together these used 30 vCPU-minutes."]}}